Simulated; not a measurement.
{"formula": "SrLa2F8", "space_group": "Cm", "property": "piezoelectric response", "method": {"name": "r²SCAN, from the Berry phases and stresses of strained cells, the Born charges and the vibrations at Γ, at 0 K", "program": "dft", "known_error": "In our tests of r²SCAN on three crystals like wurtzite, d₃₃ was 2 to 20% from the measured one, and a soft crystal's coefficients, or those whose electrons' and atoms' parts largely cancel, can be much further off."}, "notes": ["The coefficients are the independent ones of one domain, in Voigt's notation, with x along a and y in the plane of a and b. e is for a held strain, and d for a free crystal. Both change sign in the inverted crystal.", "The remaining notes are on the crystal's structure and ground state.", "The gap of a halide in r²SCAN is typically 25 to 35% too narrow, by our tests."], "values": {"largest_longitudinal_e_C_per_m2": null, "largest_longitudinal_d_pC_per_N": null, "largest_shear_d_pC_per_N": null, "size_of_hydrostatic_d_pC_per_N": null, "largest_longitudinal_g_mV_m_per_N": null, "largest_thickness_coupling_k2_percent": null, "largest_shear_thickness_coupling_k2_percent": null, "largest_clamped_film_e31f_C_per_m2": null, "largest_harvesting_figure_GPa": null, "e_C_per_m2": null, "d_pC_per_N": null}, "structure": {"cell": {"a": 7.289, "b": 10.835, "c": 4.458, "beta": 105.52}, "sites": [["Sr", "2a", 0, 0, 0], ["La", "4b", 0.0111, 0.3204, 0.3853], ["F", "2a", 0.3737, 0, 0.0828], ["F", "2a", 0.6507, 0, 0.6872], ["F", "4b", -0.0016, 0.2322, 0.8763], ["F", "4b", 0.1976, 0.1337, 0.4412], ["F", "4b", 0.3141, 0.3656, 0.2851]], "relaxed_in": "r²SCAN", "starting_structure": "a calculated one from the Alexandria database"}, "ground_state": {"method": "r²SCAN", "program": "dft", "energy_above_hull_meV_per_atom": 72, "magnetic_order": "none"}, "notes_on_the_results": {"notes": ["No reliable coefficients were found. With the atoms free, the lowest eigenvalue of the elastic constants, which counts a shear's constant twice, is −1.2 GPa. That rests on the vibration at 55 cm⁻¹, a small error in which would change it greatly, so the calculation can't tell whether the crystal is mechanically stable. The lowest eigenvalue belongs to a strain in the proportions ε₄ = −0.6, ε₆ = 1, with x along a and y in the plane of a and b. What the strained cells gave in r²SCAN follows. Those numbers are for a cell that is held in this shape, and don't count as results. Elastic constants, with the atoms free and no field: C₁₁ = 142, C₁₂ = 35.6, C₁₃ = 19.2, C₂₂ = 141, C₂₃ = 37.4, C₃₃ = 96.0, C₄₄ = 18.3, C₅₅ = 22.2, C₆₆ = 5.3, C₁₅ = 0.9, C₂₅ = 4.1, C₃₅ = −5.4 and C₄₆ = 10.5 GPa. Piezoelectric stress coefficients, with x along a and y in the plane of a and b: e₁₁ = −0.39, e₁₂ = −0.12, e₁₃ = −0.18, e₁₅ = −0.01, e₂₄ = 0.11, e₂₆ = 0.13, e₃₁ = 0.33, e₃₂ = 0.48, e₃₃ = 0.52 and e₃₅ = −0.18 C/m²."]}, "run_times": {"this_property": ["r²SCAN DFPT Γ-point phonons, permittivity and Born charges with their ground state (11 atoms, 75 k-points, further k-points of its own for the field's response): 42 s on 16 vCPUs (Intel Xeon).", "r²SCAN single point with Berry-phase polarisation, 9 runs (11 atoms, 96 k-points): 11 to 31 s each on 4 vCPUs, summing to 2.2 min.", "Together these used 20 vCPU-minutes."]}}